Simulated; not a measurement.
{"formula": "W2MnB2", "space_group": "P4/mbm", "property": "plasma frequency and Fermi velocity", "method": {"name": "r²SCAN", "program": "The DFT code and BoltzTraP2 26.3.1", "known_error": "In our tests on 28 metals, its plasma frequencies missed the measured ones by 13% in the median and were mostly too high, most of all in the magnets Fe and FeSn, at 1.7 and 2.6 times the measured."}, "notes": ["BoltzTraP2 interpolated the bands from 256 irreducible k-points. The sums over the Fermi surface are at 300 K, without spin–orbit coupling. The plasma frequency is Drude's, unscreened. All electrons are taken to have one mean free path λ, which isn't calculated. Correlations that make electrons heavier are left out.", "These are the figures of the magnetic order that is given, and can change much with that order.", "The remaining notes are on the crystal's structure and ground state.", "r²SCAN can give a metal moments that are too large, or that the real one lacks, and can choose the wrong order."], "caution": "The crystal's structure or ground state is in some doubt; see the notes after the results.", "values": {"plasma_frequency_eV": 4.08, "rms_fermi_velocity_1e5_m_per_s": 4.6, "resistivity_times_mean_free_path_1e-16_ohm_m2": 15.3, "lowest_plasma_frequency_eV": 3.66, "highest_plasma_frequency_eV": 4.27, "resistivity_times_mean_free_path_along_best_axis_1e-16_ohm_m2": 14.3, "resistivity_times_mean_free_path_along_worst_axis_1e-16_ohm_m2": 17.5}, "structure": {"cell": {"a": 5.789, "c": 3.165}, "sites": [["W", "4g", 0.1776, 0.6776, 0], ["Mn", "2b", 0, 0, 0.5], ["B", "4h", 0.3869, 0.8869, 0.5]], "relaxed_in": "r²SCAN", "starting_structure": "a measured one from the Crystallography Open Database"}, "ground_state": {"method": "r²SCAN", "program": "dft", "energy_above_hull_meV_per_atom": 0, "magnetic_order": "antiferromagnetic"}, "notes_on_the_results": {"notes": ["The plasma frequency is 4.27 eV in the ab plane and 3.66 along c, with a root mean square of 4.08.", "The resistivity times λ is 14.3 × 10⁻¹⁶ Ω m² in the ab plane and 17.5 along c, with a harmonic mean of 15.3.", "The remaining notes are on the crystal's structure and ground state.", "Learned potentials relaxed some other structures of this formula and put them higher, and DFT didn't calculate them, so one may still be lower."]}, "run_times": {"this_property": ["r²SCAN single point with band energies, 3 runs (10 atoms, 800 k-points, spin-polarised): from 17 s (bands at 100 k-points) to 40 s (bands at 320 k-points) on 16 vCPUs, summing to 75 s.", "BoltzTraP2, band interpolation and Boltzmann transport, 2 runs (10 atoms, 8 bands): 8 s (256 irreducible k-points) and 9 s (100 irreducible k-points) on 4 vCPUs (AMD EPYC).", "Together these used 21 vCPU-minutes."]}}